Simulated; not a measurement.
{"material": "amorphous Al₈₀Li₂₀ oxide", "nominal_atomic_percent": {"Al": 34.78, "Li": 8.7, "O": 56.52}, "how_its_cells_were_made": "The learned potential PET-MAD-S 1.6 cooled 6 melts of about 100 atoms (starting temperature 3500 to 3800 K) at 95 to 100 K/ps, with its pressure corrected to DFT's, to 45% of their starting temperature, and then to 300 K in a few ps. VASP, in r²SCAN+rVV10 without spin, then relaxed each glass's atoms and volume at 0 K. Springs kept the hot anions from pairing. So fast a quench leaves more disorder than a real glass has, and the composition may really crystallise or unmix.", "cell": "Number 6 of 6. One cell's values scatter about the glass's.", "atoms_in_the_cell": {"Al": 34, "Li": 8, "O": 55}, "structure": {"method": "A learned potential's quench, last relaxed in r²SCAN+rVV10 by our DFT code.", "cubic_cell_side_angstrom": 10.11, "positions_angstrom": {"Al": [[6.29, 4.94, 3.17], [9.23, 2.02, 9.64], [5.51, 0.94, 8.2], [3.61, 8.79, 6.78], [1.85, 0.76, 0.26], [3.34, 8.22, 4.05], [1.44, 5.89, 3.51], [1.49, 2.43, 7.79], [4.74, 1.68, 1.36], [5.59, 8.73, 1.97], [1.56, 0.7, 3.31], [9.67, 4.82, 1.18], [8.96, 4.01, 7.19], [2.03, 5.09, 9.15], [3.98, 9.22, 9.72], [3.81, 3.25, 4.03], [4.71, 6.4, 8.65], [5.29, 0.35, 4.23], [8.44, 0.02, 4.19], [5.07, 6.03, 5.73], [8.56, 2.9, 4.41], [1.28, 3.77, 5.17], [8.63, 7.25, 2.21], [7.39, 9.31, 9.91], [3.38, 1.34, 5.81], [8.29, 0.96, 7.04], [4.06, 3.67, 7.47], [1.78, 6.77, 6.18], [1.73, 8.26, 1.54], [6.87, 7.79, 4.35], [7.88, 6.33, 9.26], [4.0, 6.3, 1.3], [7.64, 2.35, 1.8], [0.79, 9.91, 6.17]], "Li": [[6.28, 3.08, 5.92], [9.86, 8.48, 8.41], [2.11, 3.43, 1.95], [9.43, 0.04, 1.6], [0.29, 8.39, 3.74], [7.17, 8.41, 7.17], [5.89, 4.33, 0.28], [8.97, 5.57, 4.58]], "O": [[8.31, 1.06, 2.78], [8.05, 8.05, 8.87], [5.7, 9.92, 9.68], [6.72, 9.59, 4.6], [8.52, 6.1, 0.78], [3.6, 0.95, 0.16], [6.23, 2.4, 0.79], [4.04, 0.36, 7.39], [1.8, 8.57, 6.69], [4.22, 8.07, 8.29], [3.86, 9.65, 5.09], [8.91, 3.19, 0.83], [3.14, 3.26, 6.0], [8.83, 5.3, 8.27], [7.25, 8.49, 1.44], [3.94, 2.86, 2.3], [2.41, 4.41, 3.76], [4.64, 5.3, 7.26], [8.6, 8.3, 3.91], [0.5, 3.45, 6.82], [2.69, 3.49, 8.56], [0.0, 8.3, 1.78], [2.46, 6.68, 2.07], [1.78, 6.12, 7.8], [1.09, 4.62, 0.42], [2.1, 9.09, 10.09], [8.56, 2.42, 8.04], [1.03, 1.15, 1.72], [6.85, 0.17, 7.46], [2.49, 9.3, 2.81], [9.95, 5.71, 2.75], [8.07, 4.07, 5.68], [8.26, 1.42, 5.36], [0.82, 1.65, 9.23], [9.47, 9.8, 7.11], [3.56, 5.71, 9.81], [7.38, 3.51, 3.14], [4.43, 8.02, 0.88], [8.52, 0.52, 0.01], [3.68, 7.18, 5.72], [5.28, 5.3, 1.83], [2.58, 1.74, 4.22], [5.4, 2.65, 7.79], [0.78, 5.52, 5.3], [1.74, 7.45, 4.36], [5.08, 7.88, 3.46], [5.16, 4.69, 4.55], [1.79, 1.13, 6.67], [6.2, 5.98, 9.34], [7.36, 6.33, 3.37], [4.99, 1.92, 4.92], [0.11, 3.06, 4.06], [0.32, 0.0, 4.45], [5.21, 0.3, 2.45], [6.44, 7.1, 5.9]]}}, "density": {"method": "The volume that VASP's r²SCAN+rVV10 gave after the learned potential's quench.", "known_error": "It was 4% from the measured density (root mean square) in 45 oxide glasses and dense films.", "g_per_cm3": 2.98}, "thermal_conductivity": {"method": "Calculated by the harmonic theory of Allen and Feldman, in r²SCAN+rVV10 without spin, by our plane-wave PAW DFT code. That relaxed the cell's atoms again at its volume, to 0.003 eV/Å, and found its force constants by perturbation theory, at 500 eV and Γ. They were interpolated to 4×4×4 wavevectors, with the long-ranged forces of the Born charges. A mode's diffusivity sums its couplings to the others by the heat flux, and we gave that sum's delta function a Gaussian's standard deviation of 1.5 meV, which is four spacings of the lower half of the modes. The modes have Bose–Einstein statistics, and the structure is frozen at every temperature. Anharmonicity, the long free paths of sound waves, any electrons' heat and a film's interfaces are left out.", "known_error": "It usually reads low, and it failed its check on films. For about 55 bulk oxide glasses at room temperature, it gave a median 0.8 of the measured value, and 0.65 to 1.1 for eight in ten. About a quarter of those were measured as diffusivities, which we multiplied by our own heat capacities. For 19 oxide and nitride films the median was 0.8 too, but that range was 0.5 to 1.6, and it predicted the changes between one laboratory's films no better than assuming none. In–Zn and In–Ga–Zn oxides read 0.45 to 0.75, and no oxide of Hf or Zr could be checked. Other temperatures are nearly unchecked, and the cold values can be much lower still, as Si₃N₄'s was at 100 K.", "at_300_k_w_per_m_k": 1.51, "along_x_y_and_z_at_300_k_w_per_m_k": [1.46, 1.55, 1.53], "by_temperature_w_per_m_k": {"100 K": 0.59, "150 K": 0.936, "200 K": 1.19, "250 K": 1.38, "300 K": 1.51, "400 K": 1.69, "500 K": 1.78, "600 K": 1.84}}, "dielectric_response": {"method": "Perturbation theory in r²SCAN+rVV10 by our DFT code, on a shifted 2×2×2 mesh, with the ions' part from the harmonic modes at Γ. One soft mode can dominate that part in a cell.", "known_error": "These weren't themselves checked against measurements. In 356 oxide cells both constants were a median 2% above those of a method in VASP, whose static constant erred by about 25% against measured oxides. That one was 1.6 to 1.8 times too high for five of nine films with much La or Zr, and only 0.4 to 0.6 of the four highest measured constants, those of Nb₂O₅, SrTa₂O₆, LaLuO₃ and a bismuth borate.", "electronic_dielectric_constant": 2.77, "static_dielectric_constant": 9.95, "mean_born_charges_e": {"Al": 2.7, "Li": 1.08, "O": -1.82}}, "run_times": ["r²SCAN+rVV10 relaxation, perturbation theory with a field and Allen–Feldman sums in our DFT code (97 atoms): 268 s on 16 vCPUs (AMD EPYC)."]}